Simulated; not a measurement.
{"property": "core-level binding energies and their shifts (XPS)", "surface": "bare Ta(110)", "species": "What this step leaves on the surface.", "step": "Further dissociation, on bare Ta(110): first AlMe₃ monomer dissociates at its bond to Me; and in this step the fragment gives Me to the face", "equation": "AlMe₂* → AlMe* + Me*", "notation": "A star marks what is bound to the surface. Me is methyl.", "molecules": ["AlMe₃, trimethylaluminium (TMA)"], "structure_from": "r²SCAN+rVV10 in our DFT code relaxed it, after a search with a learned potential. In that functional the step's energy is -0.54 eV, where a negative one is downhill. That doesn't show that the step occurs, and the product may have lower forms.", "series": ["Core levels after a step on several surfaces: first AlMe₃ monomer dissociates at its bond to Me; and in this step the fragment gives Me to the face, changing the surface", "Core levels after a step on bare Ta(110): AlMe₃ monomer loses one Me after another, the first as it arrives from the gas, changing the number of ligands already lost"], "slab": "The slab was cut from the bulk crystal, with 4 atomic layers. The lowest 2 are held at the bulk's places. Here its cell has 64 Ta, Al, 3 C and 9 H in all, on 1.23 nm², which makes 0.81 of the added species per nm².", "definition": "A binding energy is the energy that takes one electron out of that atom's core shell, with the other electrons relaxed and the nuclei held, as in the main line of an X-ray photoelectron spectrum (XPS). It counts from the Fermi level. For a shift from a gas, the clean face's work function is added. A shift is this line less the other, so that a positive one is a higher binding energy. Its initial-state part is the change in the depth of the shell's Kohn–Sham level without a hole, and its final-state part is the rest, which is negative where the hole is better screened. Satellites, multiplets and vibrations are left out.", "method": "Plane-wave PAW DFT in VASP 6.6.1, in r²SCAN, RPBE and PBEsol, all on that one structure, with a cutoff of 450 eV, real-space projectors, Gaussian smearing of 0.15 eV, a shifted 3×3 mesh, and the Coulomb kernel cut off across the vacuum. The PAW files are Ta_pv, Al_GW, C and H. Each energy is the difference of two self-consistent total energies, with and without the hole (ΔSCF). The hole is spherical and has no spin, and the rest of the core is frozen. The runs have no spin. The electron goes to the Fermi level. Our own classical correction, for a charge and its mirror image with the calculated dipole, takes out the repulsion of the hole's periodic images. Charges are Bader's, from critic2, and count the hole's own. They're only a rough guide to a shift, since a hole makes its atom's basin swell, and the border between two atoms of one element moves easily. So a species' gain of Bader electrons overstates what the hole draws from the slab, most of all where its atom is bonded to the surface. A bond here is a distance within about 0.4 Å of the sum of two covalent radii. For H that is 0.3 Å, so a line's fragment may be named without an H that bridges to the surface.", "scale": "The calculation gives only differences, so each functional is made to match one measured line of each element, which no shift depends on: Al 2p3/2 at 72.7 eV from the Fermi level in aluminium (as given by Preobrajenski et al., 2021); C 1s at 290.84 eV in CH4 gas (as given by Wang and Chong, 2025); Ta 4f7/2 at 21.6 eV from the Fermi level in tantalum (as given by the X-Ray Data Booklet).", "known_errors": "Our lab check was on faces of metals, clean and with atoms or small molecules. r²SCAN missed 19 measured shifts of the substrate's own top atoms by 0.07 eV on average, or 20% of their mean size (RPBE by 0.06 eV and PBEsol by 0.06 eV), and by 0.1 at most, and had the right sign in 15 of the 15 of 0.2 eV or more. It missed 34 binding energies by 0.20 eV on average, or 0.05% (RPBE by 0.26 eV and PBEsol by 0.27 eV), and by 0.7 at most. In a change of those from one species or surface to another it missed by 0.29 eV, or 23% of the changes' mean size. That met our own marks. It had no case like this one, with such a species on this sort of substrate, so these values' errors may be larger. The scale of Al is set in a metallic crystal, and carries over to other materials less well. On such scales r²SCAN's binding energies of gases were off from measurements by -0.1 to +0.1 eV for Sn, -1.2 to -0.3 eV for Ti, -1.1 to -0.3 eV for Cr, +0.3 to +0.4 eV for Fe and +0.2 to +0.9 eV for Co (at most 0.3%), and no other element was tested. A distance between such a line and another element's has that error too, and shifts between like compounds should be surer. On the molecules by which we chose the PAW files, r²SCAN's shifts differed on average from those of all-electron PySCF, whose whole core relaxes, by 0.15 eV for Al (6%; 6 molecules; 0.09 eV in the final-state part alone), 0.05 eV for C (1%; 10 molecules; 0.03 eV in the final-state part alone) and 0.19 eV for Ta (6%; 3 molecules; 0.07 eV in the final-state part alone). In tests on Al, Cu or Ru, a line moved by 0.02 eV on average and 0.07 at most with the holes twice as far apart, at the same coverage (6 holes, in PBEsol); by 0.01 eV on average and 0.02 at most with a finer k-mesh (6 holes, in PBEsol); by 0.04 eV on average and 0.14 at most with a cutoff of 600 eV and exact projectors (6 holes, in r²SCAN). At the top of a tall species the holes' distance moved one by 0.11 eV. No thicker slab of a metal was tested. No shift of a surface species from a free molecule was checked against measurements, and such a one also has the error of the face's vacuum level. The lines are for this coverage, and include the field of the species in the other cells. In three PBEsol tests outside metals, a quarter of the coverage moved a line by 0.14 to 0.37 eV, or 14 to 27% of the species' change to the vacuum level. A line also depends on its structure: bonds 0.02 Å shorter moved one molecule's Hf 4f by 0.22 eV.", "substrate": {"about": "Its own lines are of a hole in a supercell of 64 atoms of the bulk crystal, at the slab's calculated lattice. The scales' crystals have lattices of their own, so even a pure metal's line can differ a little from the one that sets its scale.", "binding_energy_eV": {"Ta 4f7/2": {"r²SCAN": 21.57, "RPBE": 21.57, "PBEsol": 21.57}}, "clean_face's_work_function_eV": {"r²SCAN": 4.89, "RPBE": 4.66, "PBEsol": 4.88}, "work_function_with_the_species_in_r²SCAN_eV": 4.31}, "lines": [{"line": "Al 2p3/2", "atom": "Al1", "which_is": "Al in CH3Al, bonded to C, and to 4 Ta of the surface", "atoms_like_it_with_itself": 1, "bond_lengths_ang": {"C": [1.96], "surface Ta": [2.68, 2.77, 2.97, 3.24]}, "height_over_the_clean_face's_outermost_heavy_atom_ang": 2.2, "binding_energy_eV": {"r²SCAN": 71.91, "RPBE": 72.02, "PBEsol": 72.09}, "shifts": [{"from": "free AlMe3's Al bonded to 3 C", "eV": {"r²SCAN": -2.54, "RPBE": -2.6, "PBEsol": -2.35}, "initial-state_part_in_r²SCAN_eV": 1.23, "final-state_part_in_r²SCAN_eV": -3.77}], "in_r²SCAN": {"bader_charge_without_and_with_the_hole_e": [0.85, -0.04], "species'_gain_of_bader_electrons_with_the_hole": 1.7, "correction_for_the_hole's_images_already_included_eV": 0.0}}, {"line": "C 1s", "atom": "C2", "which_is": "C in CH3, bonded to 3 H, and to 3 Ta of the surface", "atoms_like_it_with_itself": 2, "bond_lengths_ang": {"H": [1.1, 1.12, 1.13], "surface Ta": [2.39, 2.41, 2.46]}, "height_over_the_clean_face's_outermost_heavy_atom_ang": 1.7, "binding_energy_eV": {"r²SCAN": 284.06, "RPBE": 284.13, "PBEsol": 284.19}, "shifts": [{"from": "free AlMe3's C bonded to 3 H and Al", "eV": {"r²SCAN": -0.5, "RPBE": -0.65, "PBEsol": -0.47}, "initial-state_part_in_r²SCAN_eV": 2.73, "final-state_part_in_r²SCAN_eV": -3.23}], "in_r²SCAN": {"bader_charge_without_and_with_the_hole_e": [-0.69, -1.36], "species'_gain_of_bader_electrons_with_the_hole": 0.59, "range_of_the_like_atoms'_initial-state_shifts_from_this_one_eV": [0.0, 0.05], "correction_for_the_hole's_images_already_included_eV": 0.0}}, {"line": "C 1s", "atom": "C3", "which_is": "C in CH3Al, bonded to 3 H and Al", "atoms_like_it_with_itself": 1, "bond_lengths_ang": {"H": [1.09, 1.09, 1.09], "Al": [1.96]}, "height_over_the_clean_face's_outermost_heavy_atom_ang": 4.1, "doubt": "The hole draws much of an electron from the slab, although it lies over 4 Å above the surface. That state may be weak in a spectrum, whose main line would then lie higher.", "binding_energy_eV": {"r²SCAN": 283.42, "RPBE": 283.53, "PBEsol": 283.57}, "shifts": [{"from": "free AlMe3's C bonded to 3 H and Al", "eV": {"r²SCAN": -1.14, "RPBE": -1.25, "PBEsol": -1.09}, "initial-state_part_in_r²SCAN_eV": 0.96, "final-state_part_in_r²SCAN_eV": -2.1}], "in_r²SCAN": {"bader_charge_without_and_with_the_hole_e": [-0.75, -1.38], "species'_gain_of_bader_electrons_with_the_hole": 0.92, "correction_for_the_hole's_images_already_included_eV": -0.14}}, {"line": "Ta 4f7/2", "atom": "Ta4", "which_is": "surface Ta bonded to H and 10 Ta, and to C and Al of the species", "atoms_like_it_with_itself": 2, "bond_lengths_ang": {"H": [2.19], "Ta": "2.81 to 3.41", "species C": [2.46], "species Al": [2.77]}, "height_over_the_clean_face's_outermost_heavy_atom_ang": 0.1, "binding_energy_eV": {"r²SCAN": 21.92, "RPBE": 21.9, "PBEsol": 21.9}, "shifts": [{"from": "the substrate's own line", "eV": {"r²SCAN": 0.36, "RPBE": 0.33, "PBEsol": 0.33}, "initial-state_part_in_r²SCAN_eV": 0.4, "final-state_part_in_r²SCAN_eV": -0.04}], "in_r²SCAN": {"bader_charge_without_and_with_the_hole_e": [0.07, -0.73], "range_of_the_like_atoms'_initial-state_shifts_from_this_one_eV": [0.0, 0.16], "correction_for_the_hole's_images_already_included_eV": 0.0}}, {"line": "Ta 4f7/2", "atom": "Ta5", "which_is": "surface Ta bonded to H and 10 Ta, and to C of the species", "atoms_like_it_with_itself": 3, "bond_lengths_ang": {"H": [2.3], "Ta": "2.78 to 3.30", "species C": [2.44]}, "height_over_the_clean_face's_outermost_heavy_atom_ang": 0.0, "binding_energy_eV": {"r²SCAN": 22.04, "RPBE": 22.0, "PBEsol": 22.01}, "shifts": [{"from": "the substrate's own line", "eV": {"r²SCAN": 0.47, "RPBE": 0.44, "PBEsol": 0.44}, "initial-state_part_in_r²SCAN_eV": 0.58, "final-state_part_in_r²SCAN_eV": -0.11}], "in_r²SCAN": {"bader_charge_without_and_with_the_hole_e": [0.13, -0.57], "correction_for_the_hole's_images_already_included_eV": 0.0}}, {"line": "Ta 4f7/2", "atom": "Ta6", "which_is": "surface Ta bonded to 10 Ta, and to Al of the species", "atoms_like_it_with_itself": 2, "bond_lengths_ang": {"Ta": "2.75 to 3.41", "species Al": [2.68]}, "height_over_the_clean_face's_outermost_heavy_atom_ang": 0.0, "binding_energy_eV": {"r²SCAN": 21.67, "RPBE": 21.66, "PBEsol": 21.66}, "shifts": [{"from": "the substrate's own line", "eV": {"r²SCAN": 0.1, "RPBE": 0.09, "PBEsol": 0.1}, "initial-state_part_in_r²SCAN_eV": 0.16, "final-state_part_in_r²SCAN_eV": -0.06}], "in_r²SCAN": {"bader_charge_without_and_with_the_hole_e": [-0.27, -1.11], "range_of_the_like_atoms'_initial-state_shifts_from_this_one_eV": [0.0, 0.34], "correction_for_the_hole's_images_already_included_eV": 0.0}}, {"line": "Ta 4f7/2", "atom": "Ta7", "which_is": "surface Ta bonded to 10 Ta, and to C of the species", "atoms_like_it_with_itself": 1, "bond_lengths_ang": {"Ta": "2.79 to 3.32", "species C": [2.39]}, "height_over_the_clean_face's_outermost_heavy_atom_ang": 0.0, "binding_energy_eV": {"r²SCAN": 21.93, "RPBE": 21.91, "PBEsol": 21.91}, "shifts": [{"from": "the substrate's own line", "eV": {"r²SCAN": 0.36, "RPBE": 0.34, "PBEsol": 0.34}, "initial-state_part_in_r²SCAN_eV": 0.46, "final-state_part_in_r²SCAN_eV": -0.1}], "in_r²SCAN": {"bader_charge_without_and_with_the_hole_e": [0.19, -0.52], "correction_for_the_hole's_images_already_included_eV": 0.0}}], "agreement_of_the_functionals": {"shifts_whose_sign_they_agree_on": 6, "shifts_whose_sign_they_disagree_on": 0, "other_shifts_within_0.1_eV_of_zero_in_one_or_more": 1, "their_mean_span": "0.10 eV, or 12% of the shifts' mean size"}, "clean_face's_top_atoms'_binding_energies_in_r²SCAN_eV": ["Ta bonded to 10 Ta, 0.0 Å deep: 21.91", "Ta bonded to 14 Ta, 2.2 Å deep: 21.58"], "structure": {"about": "In Å, with z along the outward normal. The atoms with lines are numbered, and the rest of the species and the slab's nearest atoms follow.", "cell_ang": [[11.41, 0.0, 0.0], [-3.803, 10.757, 0.0], [0.0, 0.0, 22.0]], "atoms": ["Al1 0.00 0.00 0.00", "C2 -2.84 -2.35 -0.41", "C3 -0.12 -0.02 1.95", "Ta4 -1.27 -1.39 -2.04", "Ta5 -3.16 4.01 -2.10", "Ta6 0.71 1.38 -2.19", "Ta7 -4.14 -1.34 -2.14", "C -3.56 2.29 -0.42", "H -2.74 1.70 0.07", "H -4.48 1.88 0.05", "H -3.48 3.29 0.06", "H -1.14 -0.21 2.29", "H 0.19 0.94 2.37", "H 0.53 -0.79 2.38", "H -3.58 -1.77 0.17", "H -2.90 -3.37 0.04", "H -1.85 -1.99 -0.01", "Ta -3.18 -4.03 -2.11", "Ta -2.12 1.30 -2.08", "Ta -5.07 1.37 -2.10", "Ta 1.62 2.70 -4.42", "Ta -4.11 2.69 -4.37", "Ta -0.29 -0.01 -4.38", "Ta -5.06 -2.68 -4.41", "Ta -3.16 0.01 -4.38", "Ta 3.51 1.34 -2.13", "Ta -6.95 -1.32 -2.14", "Ta -4.04 6.67 -2.18", "Ta -2.20 -2.68 -4.36", "Ta -0.29 4.03 -2.16", "Ta -2.20 5.38 -4.39", "Ta 1.59 -1.34 -2.12", "Ta -6.06 4.07 -2.18", "Ta 2.56 0.00 -4.39", "Ta -1.25 2.68 -4.39", "Ta -6.01 0.00 -4.39", "Ta 2.55 4.05 -2.15", "Ta -5.05 5.38 -4.39", "Ta -6.03 -4.02 -2.19", "Ta -1.24 6.69 -2.14", "Ta 0.65 -2.69 -4.39"]}, "run_times": ["the ground state of a slab in VASP, in PBEsol and then RPBE and then r²SCAN (77 atoms): 1,334 s on 16 vCPUs (AMD EPYC).", "a core hole of a slab in VASP, in PBEsol and then RPBE and then r²SCAN, 7 runs (77 atoms): 2,108 to 3,806 s each on 16 vCPUs (AMD EPYC, Intel Xeon)."]}